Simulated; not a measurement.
{"material": "amorphous SiO₂/largely crystalline HfO₂ with an oxide layer of 75% Zr and 25% Mg", "family": "dipole layers between amorphous silica and largely crystalline hafnia", "design": {"dopant": "Mg", "codopant": "Zr", "share": 75}, "added_cations_1e14_per_cm2": {"Mg": 1.81, "Zr": 5.44}, "method": "Learned potentials made this structure. NEP89 quenched the two films, and PET-MAD relaxed them, and then, with every mass set to 25 u, melted the middle of the stack at 5000 K, held it at 3200 K for 4.5 ps, cooled it to 1400 K in 9 ps and then to 100 K, and relaxed it. r²SCAN at 500 eV (PAW, Γ point, dipole correction) then relaxed it for up to 12 steps, towards 0.12 eV/Å. Atoms tagged 0 stayed where the potentials put them, and those tagged 2 moved as one body. The undoped stacks' and crystalline oxides' values were calculated beforehand in the DFT code, with the same PAW files. A threshold shift is the vacuum step of a blank, which is the same stack with a layer of HfO₂, less this stack's.", "check_against_measurements": "This method missed its check: for six elements, differences between mean shifts were 0.32 V off, where 0.25 was allowed and predicting no change gives 0.44. That supports a large change's direction, and not its size. The other quantities are unchecked. No measured shift was compared for Zr.", "limits": "There is no silicon channel, gate metal or fixed charge, and the layer was put at the interface by hand. The potentials have no explicit long-range electrostatics. PET-MAD's energies favour large dipoles more than r²SCAN's do, so it probably exaggerates differences between layers. The slab's free faces can set its gap. The melt's height is fixed by an assumed volume for each oxide, which the added thickness mostly repeats.", "note": "This is one small glass. Its step scatters from glass to glass by 0.6 to 1.2 V, depending on the layer, so only the mean of many is a prediction. A state's shares are as the DFT code divides it among the atoms, and another division would give other shares.", "zero_of_the_shifts": "The blank only adds HfO₂ to HfO₂, which should shift nothing, yet its vacuum step lies 0.26 ± 0.05 V from that of the stack with no layer, for an unknown cause. So the zero of these shifts is unsure by about that much, and those from the blank were mostly more negative than the measured ones. This layer's mean shift is negative from the blank and positive from the stack with no layer, so the calculation doesn't show which way it moves a threshold.", "threshold_shift_of_all_cells_V": {"mean": -0.092, "standard_error": 0.061, "cells": 128, "mean_from_the_stack_with_no_layer": 0.173}, "r2SCAN": {"vacuum_step_hafnia_less_silica_eV": -0.59, "slab_gap_eV": 3.869, "highest_filled_state_shares": {"Si": 0.01, "O": 0.94, "Hf": 0.01, "Zr": 0.04, "Mg": 0.0}, "lowest_empty_state_shares": {"Si": 0.4, "O": 0.58, "Hf": 0.0, "Zr": 0.01, "Mg": 0.01}, "threshold_shift_V": -0.806, "largest_force_left_eV_per_angstrom": 0.084, "dopants": {"Mg": {"effective_coordination_number": 4.41, "oxygen_bond_angstrom": 1.995, "share_of_its_oxygens_on_Si": 0.33, "share_of_its_oxygens_on_Hf": 0.78}, "Zr": {"effective_coordination_number": 5.32, "oxygen_bond_angstrom": 2.102, "share_of_its_oxygens_on_Si": 0.35, "share_of_its_oxygens_on_Hf": 0.62}}, "Si_O_Si_bridges": 40, "oxygens_on_one_Si": 15, "O_O_bonds": 0}, "structure_from_the_learned_potentials": {"cell_angstrom": [10.5, 10.5, 29.0], "elements": "Si O O Si O O O O O O O O O O Si O O O O Si O Si O Si O O O Si O O Si O Si Si O O O O O Si O O Si Si Si Si Si O O O O O O Si Si O O O Si Si Si Si O O O O O O Si Si O O O O Hf O O Hf Hf O O Hf O O O O O Hf Hf O O Hf Hf O O Hf O O O O O Hf O O O Hf Hf Hf O O Hf O O O Hf O O O O O O O O Hf O Hf Hf Hf Hf O O O O O O O O Hf Hf Hf Hf O O O O O O O Zr Zr O O O Mg Zr Mg Zr O O O O Zr Zr O O O", "tags": "1001111100110100100000001010110110011001000101000001100100111100111110012212212222211111122211212111212122211212122211221122112121112212122211111111111111111111111111", "positions_angstrom": [[5.879, 5.319, 10.034], [6.033, 1.217, 6.526], [3.886, 8.082, 8.842], [6.82, 4.142, 15.457], [0.118, 1.675, 11.57], [10.345, 7.25, 11.664], [0.185, 0.674, 9.151], [6.819, 4.131, 10.48], [4.447, 2.524, 8.252], [1.002, 2.716, 5.489], [6.346, 4.17, 13.885], [8.133, 2.312, 11.868], [8.086, 0.843, 8.212], [1.705, 7.708, 10.064], [3.244, 1.565, 8.782], [6.092, 9.52, 8.058], [3.667, 3.622, 12.823], [9.304, 9.105, 8.261], [6.905, 5.936, 6.254], [1.547, 9.244, 6.093], [5.449, 5.414, 8.505], [9.769, 4.477, 8.722], [0.288, 3.91, 7.621], [2.596, 6.413, 6.216], [6.989, 9.652, 12.317], [10.462, 9.365, 5.814], [8.783, 10.486, 10.66], [6.982, 0.121, 7.228], [6.988, 7.259, 13.866], [5.464, 6.272, 11.16], [2.14, 1.703, 6.104], [9.126, 4.824, 11.812], [2.172, 5.139, 16.244], [4.805, 9.402, 9.029], [7.857, 9.764, 6.16], [9.006, 3.336, 9.567], [2.006, 8.028, 12.87], [8.753, 5.523, 8.031], [1.642, 5.239, 5.618], [2.68, 4.789, 13.304], [5.622, 3.816, 6.353], [9.032, 7.354, 6.197], [8.516, 5.862, 6.467], [9.141, 1.025, 11.9], [4.952, 2.414, 6.702], [1.042, 0.822, 10.54], [9.152, 8.893, 6.625], [4.192, 6.049, 6.196], [2.104, 0.169, 5.552], [2.278, 7.878, 5.511], [9.487, 4.816, 5.606], [2.459, 1.585, 10.224], [1.1, 9.851, 11.248], [5.515, 5.344, 6.869], [2.284, 7.912, 8.593], [5.141, 9.567, 10.58], [2.138, 6.531, 7.771], [2.01, 1.713, 7.74], [9.207, 0.029, 9.084], [1.213, 8.241, 11.518], [0.056, 5.604, 11.448], [8.311, 3.656, 11.009], [3.814, 0.082, 8.62], [1.738, 9.137, 7.696], [0.172, 5.269, 9.851], [1.072, 4.525, 17.336], [6.636, 1.426, 14.608], [4.631, 8.989, 13.179], [5.43, 9.964, 12.139], [0.465, 4.179, 6.031], [3.65, 2.209, 5.754], [2.233, 9.425, 15.247], [7.066, 10.042, 23.445], [1.819, 3.031, 23.462], [7.236, 1.233, 19.292], [1.819, 10.036, 23.45], [4.262, 6.528, 23.511], [4.63, 6.666, 18.074], [5.691, 3.031, 21.97], [9.506, 3.035, 23.508], [7.066, 3.038, 23.438], [0.446, 10.036, 21.978], [9.508, 6.538, 23.502], [5.449, 3.384, 16.039], [0.519, 1.309, 17.957], [0.745, 3.099, 19.865], [5.681, 1.249, 17.927], [9.806, 9.981, 18.111], [7.559, 4.708, 19.387], [1.818, 6.538, 23.46], [4.262, 3.026, 23.506], [0.448, 3.038, 21.987], [1.907, 4.721, 19.352], [3.502, 5.002, 17.224], [9.831, 4.786, 21.693], [4.506, 10.039, 18.307], [1.855, 8.284, 21.498], [0.65, 9.97, 19.767], [5.882, 10.01, 19.84], [7.122, 5.654, 16.002], [7.103, 8.286, 21.493], [3.468, 7.97, 14.308], [9.829, 8.287, 21.687], [5.728, 6.857, 19.809], [1.858, 4.788, 21.505], [8.361, 8.286, 23.075], [3.11, 1.279, 23.083], [0.648, 8.27, 15.735], [0.691, 6.458, 19.809], [7.104, 4.794, 21.489], [1.953, 1.312, 19.375], [4.262, 10.028, 23.509], [5.917, 4.921, 18.208], [9.508, 10.036, 23.501], [8.358, 1.286, 23.072], [7.102, 1.287, 21.487], [3.395, 8.356, 17.916], [10.486, 2.146, 15.633], [9.83, 1.289, 21.688], [4.575, 1.279, 21.687], [3.164, 10.08, 19.771], [9.065, 4.904, 17.97], [4.58, 4.782, 21.696], [3.11, 8.278, 23.084], [10.355, 10.092, 16.094], [7.268, 8.248, 19.385], [8.358, 4.786, 23.075], [1.998, 8.22, 19.394], [5.692, 10.032, 21.976], [6.012, 2.979, 19.808], [8.515, 8.171, 17.62], [3.207, 1.646, 14.928], [1.854, 1.291, 21.499], [4.578, 8.28, 21.693], [5.953, 8.406, 17.761], [7.068, 6.537, 23.454], [3.011, 0.857, 17.571], [0.449, 6.537, 21.984], [5.697, 6.532, 21.981], [3.114, 4.779, 23.089], [6.898, 7.628, 15.928], [3.148, 6.391, 19.444], [0.576, 8.193, 17.838], [3.187, 3.064, 19.17], [7.692, 9.426, 15.201], [4.984, 0.988, 12.443], [8.485, 2.836, 19.174], [9.169, 0.299, 13.347], [4.873, 3.18, 17.992], [1.664, 0.94, 15.933], [9.813, 7.737, 14.471], [4.888, 7.378, 15.775], [8.306, 6.559, 19.761], [9.738, 6.686, 18.428], [8.3, 8.675, 13.429], [5.698, 5.889, 13.124], [9.695, 3.062, 17.388], [8.13, 3.218, 15.922], [1.998, 6.711, 15.838], [2.134, 4.383, 14.82], [1.352, 5.106, 12.328], [4.846, 2.3, 13.941], [8.363, 1.02, 15.27], [8.44, 0.963, 17.407], [8.402, 10.027, 19.575], [3.695, 6.075, 13.516]]}, "structure_after_r2SCAN": {"cell_angstrom": [10.5, 10.5, 29.0], "elements": "Si O O Si O O O O O O O O O O Si O O O O Si O Si O Si O O O Si O O Si O Si Si O O O O O Si O O Si Si Si Si Si O O O O O O Si Si O O O Si Si Si Si O O O O O O Si Si O O O O Hf O O Hf Hf O O Hf O O O O O Hf Hf O O Hf Hf O O Hf O O O O O Hf O O O Hf Hf Hf O O Hf O O O Hf O O O O O O O O Hf O Hf Hf Hf Hf O O O O O O O O Hf Hf Hf Hf O O O O O O O Zr Zr O O O Mg Zr Mg Zr O O O O Zr Zr O O O", "tags": "1001111100110100100000001010110110011001000101000001100100111100111110012212212222211111122211212111212122211212122211221122112121112212122211111111111111111111111111", "positions_angstrom": [[5.798, 5.328, 10.041], [6.033, 1.217, 6.526], [3.886, 8.082, 8.842], [6.493, 4.274, 15.259], [0.077, 1.714, 11.541], [10.137, 7.37, 11.466], [0.139, 0.758, 9.105], [6.722, 4.132, 10.476], [4.447, 2.524, 8.252], [1.002, 2.716, 5.489], [6.097, 4.263, 13.674], [8.09, 2.35, 11.83], [8.086, 0.843, 8.212], [1.684, 7.713, 10.056], [3.244, 1.565, 8.782], [6.092, 9.52, 8.058], [3.451, 3.788, 12.622], [9.304, 9.105, 8.261], [6.905, 5.936, 6.254], [1.547, 9.244, 6.093], [5.449, 5.414, 8.505], [9.769, 4.477, 8.722], [0.288, 3.91, 7.621], [2.596, 6.413, 6.216], [6.786, 9.983, 12.298], [10.462, 9.365, 5.814], [8.772, 10.478, 10.64], [6.982, 0.121, 7.228], [6.666, 7.42, 13.69], [5.341, 6.333, 11.094], [2.14, 1.703, 6.104], [8.98, 4.929, 11.719], [1.786, 5.248, 16.019], [4.805, 9.402, 9.029], [7.857, 9.764, 6.16], [8.963, 3.357, 9.555], [1.679, 8.097, 12.851], [8.753, 5.523, 8.031], [1.642, 5.239, 5.618], [2.471, 4.929, 13.157], [5.622, 3.816, 6.353], [9.032, 7.354, 6.197], [8.516, 5.862, 6.467], [9.094, 1.065, 11.849], [4.952, 2.414, 6.702], [1.005, 0.892, 10.49], [9.152, 8.893, 6.625], [4.192, 6.049, 6.196], [2.104, 0.169, 5.552], [2.278, 7.878, 5.511], [9.487, 4.816, 5.606], [2.43, 1.631, 10.2], [1.046, 9.902, 11.132], [5.515, 5.344, 6.869], [2.284, 7.912, 8.593], [5.074, 9.543, 10.578], [2.138, 6.531, 7.771], [2.01, 1.713, 7.74], [9.203, 0.034, 9.068], [1.041, 8.304, 11.422], [-0.116, 5.729, 11.353], [8.223, 3.695, 10.971], [3.814, 0.082, 8.62], [1.738, 9.137, 7.696], [0.137, 5.317, 9.803], [0.65, 4.655, 17.071], [6.31, 1.53, 14.391], [4.388, 9.186, 13.132], [5.212, 10.139, 12.09], [0.465, 4.179, 6.031], [3.65, 2.209, 5.754], [1.937, 9.577, 15.085], [6.506, 10.186, 23.166], [1.258, 3.174, 23.183], [6.739, 1.355, 19.026], [1.258, 10.179, 23.171], [3.701, 6.672, 23.232], [4.158, 6.813, 17.787], [5.13, 3.175, 21.692], [8.945, 3.178, 23.229], [6.505, 3.182, 23.159], [-0.115, 10.18, 21.699], [8.947, 6.682, 23.223], [5.097, 3.537, 15.806], [0.058, 1.426, 17.71], [0.203, 3.242, 19.564], [5.211, 1.399, 17.652], [9.347, 10.099, 17.856], [7.095, 4.819, 19.145], [1.258, 6.682, 23.182], [3.702, 3.169, 23.227], [-0.113, 3.181, 21.708], [1.386, 4.867, 19.109], [3.117, 5.086, 16.967], [9.271, 4.929, 21.414], [4.021, 10.198, 18.036], [1.294, 8.427, 21.219], [0.138, 10.091, 19.501], [5.363, 10.166, 19.578], [6.788, 5.789, 15.777], [6.542, 8.429, 21.214], [3.202, 8.118, 14.204], [9.269, 8.431, 21.408], [5.179, 7.048, 19.534], [1.297, 4.932, 21.226], [7.8, 8.43, 22.796], [2.55, 1.422, 22.804], [0.334, 8.408, 15.505], [0.169, 6.603, 19.554], [6.544, 4.937, 21.21], [1.479, 1.476, 19.114], [3.701, 10.172, 23.23], [5.479, 5.076, 17.968], [8.947, 10.18, 23.222], [7.797, 1.43, 22.793], [6.541, 1.43, 21.208], [2.93, 8.51, 17.657], [10.078, 2.275, 15.393], [9.27, 1.433, 21.409], [4.014, 1.423, 21.408], [2.656, 10.234, 19.489], [8.646, 5.008, 17.78], [4.019, 4.926, 21.417], [2.55, 8.422, 22.805], [9.988, 10.206, 15.859], [6.761, 8.39, 19.141], [7.797, 4.929, 22.796], [1.516, 8.356, 19.129], [5.132, 10.175, 21.697], [5.505, 3.117, 19.536], [8.044, 8.271, 17.378], [2.855, 1.782, 14.68], [1.294, 1.434, 21.22], [4.018, 8.423, 21.414], [5.505, 8.608, 17.498], [6.507, 6.681, 23.176], [2.566, 1.065, 17.313], [-0.112, 6.68, 21.705], [5.136, 6.676, 21.702], [2.553, 4.923, 22.81], [6.575, 7.782, 15.773], [2.619, 6.523, 19.116], [0.118, 8.305, 17.573], [2.69, 3.226, 18.931], [7.394, 9.543, 15.027], [4.654, 1.143, 12.224], [7.987, 2.941, 18.933], [9.07, 0.334, 13.278], [4.4, 3.338, 17.737], [1.278, 1.094, 15.658], [9.489, 7.803, 14.297], [4.534, 7.436, 15.626], [7.781, 6.694, 19.498], [9.241, 6.812, 18.175], [8.017, 8.784, 13.274], [5.435, 6.002, 13.04], [9.281, 3.184, 17.205], [7.768, 3.335, 15.74], [1.65, 6.826, 15.645], [1.844, 4.471, 14.616], [1.162, 5.272, 12.221], [4.544, 2.427, 13.764], [8.053, 1.153, 15.064], [8.007, 1.076, 17.159], [7.903, 10.151, 19.299], [3.455, 6.222, 13.394]]}, "run_times": ["melt and quench of 2 cells with the learned potential PET-MAD, 64 runs (166 atoms): 2,265 to 5,915 s each on 4 vCPUs (AMD EPYC, Intel Xeon).", "r²SCAN relaxation, 128 runs (166 atoms): 116 to 1,186 s each on 16 vCPUs (AMD EPYC, Intel Xeon).", "HSE06 single point, 4 runs (166 atoms): 663 to 795 s each on 16 vCPUs (AMD EPYC, Intel Xeon)."]}